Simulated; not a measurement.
{"material": "P2₁3 CoSi(100) on P-3m1 Co₂AlSi₂(11-20)", "family": "joints between two conductors", "design": {"substrate": "Co2AlSi2", "film": "CoSi", "fit": 1}, "method": "One abrupt interface between two stoichiometric slabs in vacuum, at 0 K, with the film strained to the substrate. Indices are on the axes of each space group's standard setting. Each crystal was relaxed beforehand in r²SCAN+rVV10 in VASP. The learned potential PET-MAD ranked its faces and endings, and with D3 chose the arrangement, and but for magnetic metals and some other magnets set the film's thinning and inner displacements and each slab's far face, which DFT holds as they are. r²SCAN+rVV10 in our DFT code (PAW, 480 eV, dipole correction) relaxed up to 6 Å on each side of the interface, and the same atoms of each slab alone, for up to three pairs of endings. The values are those of the pair with the highest work of separation less the cost of its two cuts, which is the potential's less what the bare slabs gain in DFT.", "check_against_measurements": {"summary": "The works were compared with published values for 30 pairs. The 6 pairs of solid elements, whose values rest on estimated surface energies, were 0.27 J/m² off (root mean square), but the 24 of a metal on a carbide, nitride or boride, mostly measured as liquid drops and then raised by 28% (the median by which the solid metals' calculated surface energies exceed their liquids' measured surface tensions), were 1.3 J/m² too high on average, and their differences hardly beat predicting none (1.15 against 1.26 J/m²). The work functions of 41 faces, nearly all of elements, were 0.31 eV off, and 0.11 eV too low on average. Works between other compounds, and the distance, are unchecked. About a fifth of the library was added after this comparison: most of its magnets, ordered alloys and semimetals, every crystal of over 24 atoms, and those with Pr, Nd or a noble gas.", "properties": {"work of separation": {"bar": "missed, with an error in a change of 1.18 J/m², against a bar of 0.45 and 1.44 for predicting no change", "least_change_taken_as_resolved": "1.45 J/m²"}, "contact potential": {"bar": "missed, with an error in a change of 0.41 eV, against a bar of 0.30 and 0.82 for predicting no change", "least_change_taken_as_resolved": "0.45 eV"}}}, "warnings": ["Nothing tests how far the two crystals would react in time, or whether this interface could be grown. Other faces, endings or oxygen contents can give very different values."], "substrate": {"formula": "Co2AlSi2", "space_group": "P-3m1", "lattice_lengths_A": [3.884, 3.884, 4.58], "face": "(11-20)", "cells_in_the_ending": 1, "outer_planes_before_relaxing": "Co₂AlSi₂, Co₂AlSi₂ at 1.9 Å", "on_the_relaxed_bare_face": "each element's outermost atom lies at a depth of 0.0 Å for Al, 0.2 Å for Co and 0.2 Å for Si", "bare_work_function_eV": 5.01}, "film": {"formula": "CoSi", "space_group": "P2_13", "lattice_lengths_A": [4.376, 4.376, 4.376], "face": "(100)", "cells_in_the_ending": 1, "outer_planes_before_relaxing": "CoSi, CoSi at 0.9 Å, CoSi at 2.2 Å", "on_the_relaxed_bare_face": "each element's outermost atom lies at a depth of 0.0 Å for Si and 0.0 Å for Co", "note": "The lattice lengths are the unstrained crystal's, and the bare levels the strained film's.", "bare_work_function_eV": 4.61}, "fit": "3 cells of CoSi(100) on 2 of Co₂AlSi₂(11-20), with [010] along [0001], in 61.6 Å² and 132 atoms; the film is strained by +4.7% and +2.5% in the plane and −2.1% along its normal", "values": {"work_of_separation_J_per_m2": 3.28, "shortest_distance_across_A": 2.16, "contact_potential_eV": -0.39}, "standard_errors": {}, "definitions": {"work_of_separation_J_per_m2": "The energy to part the interface into two relaxed slabs, with the film still strained.", "shortest_distance_across_A": "The shortest distance between an atom of the substrate and one of the film.", "contact_potential_eV": "The film's work function less the substrate's, on the bare faces that join."}, "search": ["the learned potential PET-MAD, with D3's dispersion, relaxed 32 placings, and has a work of separation of 3.56 J/m² for this one", "Co₂AlSi₂ ends, before relaxing and in one cell of its face, in Co₂AlSi₂, Co₂AlSi₂ at 1.9 Å", "CoSi ends, before relaxing and in one cell of its face, in CoSi, CoSi at 0.9 Å, CoSi at 2.2 Å", "CoSi is chiral, and the search may have laid it in either hand"], "other_endings": [], "bonding": "shortest distance across 2.16 Å (Si–Co, the film's atom first); contacts within 1.17 times their covalent radii and 0.7 Å of both atoms' shortest: Si–Co 6.5 per nm² at 2.16–2.46 Å, Co–Si 6.5 per nm² at 2.24–2.45 Å, Si–Al 3.2 per nm² at 2.39–2.54 Å, Si–Si 1.6 per nm² at 2.47 Å, Co–Al 4.9 per nm² at 2.48–2.66 Å, Co–Co 9.7 per nm² at 2.49–2.79 Å", "structure": {"cell_A": [[4.58, 0.0, 0.0], [0.0, 13.454, 0.0], [0.0, 0.0, 38.4]], "symbols": "Co Co Al Si Si Co Co Al Si Si Co Co Al Si Si Co Co Al Si Si Co Co Al Si Si Co Co Al Si Si Co Co Al Si Si Co Co Al Si Si Co Co Al Si Si Co Co Al Si Si Co Co Al Si Si Co Co Al Si Si Co Si Si Co Co Si Si Co Co Si Si Co Co Si Si Co Co Si Si Co Co Si Si Co Co Si Si Co Co Si Si Co Co Si Si Co Co Si Si Co Co Si Si Co Co Si Si Co Co Si Si Co Co Si Si Co Co Si Si Co Co Si Si Co Co Si Si Co Co Si Si Co", "substrate_atoms": 60, "positions_from_the_learned_potential_A": [[3.88, 1.11, 7.88], [0.7, 5.63, 7.89], [0.01, 3.36, 7.69], [1.62, 1.06, 7.9], [2.97, 5.67, 7.9], [3.83, 4.46, 9.79], [0.75, 2.26, 9.79], [4.58, 6.73, 9.8], [1.58, 4.48, 9.72], [3.0, 2.25, 9.72], [3.84, 1.12, 11.72], [0.74, 5.61, 11.72], [4.58, 3.36, 11.72], [1.59, 1.13, 11.7], [2.99, 5.59, 11.7], [3.82, 4.48, 13.67], [0.75, 2.24, 13.66], [4.57, 6.72, 13.64], [1.58, 4.49, 13.66], [3.0, 2.25, 13.62], [3.88, 1.08, 15.66], [0.69, 5.6, 15.64], [4.49, 3.36, 15.6], [1.62, 1.13, 15.47], [2.96, 5.65, 15.58], [3.74, 4.54, 17.58], [0.64, 2.3, 17.57], [0.75, 0.01, 17.6], [1.55, 4.36, 17.31], [2.96, 2.17, 17.39], [3.88, 7.83, 7.88], [0.7, 12.35, 7.89], [0.01, 10.09, 7.69], [1.62, 7.79, 7.9], [2.97, 12.39, 7.9], [3.83, 11.19, 9.79], [0.75, 8.99, 9.79], [4.58, 0.0, 9.8], [1.58, 11.21, 9.72], [3.0, 8.97, 9.72], [3.84, 7.85, 11.72], [0.74, 12.33, 11.72], [4.58, 10.09, 11.72], [1.59, 7.86, 11.7], [2.99, 12.32, 11.7], [3.86, 11.2, 13.67], [0.75, 8.96, 13.66], [4.58, 13.45, 13.65], [1.61, 11.21, 13.64], [3.0, 8.97, 13.65], [3.84, 7.82, 15.61], [0.82, 12.33, 15.57], [4.53, 10.11, 15.62], [1.58, 7.85, 15.54], [3.08, 12.35, 15.6], [4.02, 11.34, 17.7], [0.75, 9.0, 17.49], [0.23, 6.69, 17.71], [1.77, 11.05, 17.28], [2.99, 8.81, 17.44], [3.04, 9.75, 30.65], [0.8, 10.55, 30.71], [2.98, 11.99, 30.1], [0.75, 8.37, 29.9], [4.38, 10.68, 28.64], [2.13, 9.75, 28.63], [4.41, 8.35, 27.85], [2.06, 11.92, 27.77], [3.05, 9.68, 26.55], [0.69, 10.59, 26.51], [2.97, 12.0, 25.7], [0.76, 8.43, 25.65], [4.35, 10.68, 24.42], [2.14, 9.76, 24.38], [4.42, 8.35, 23.59], [2.03, 11.94, 23.55], [3.03, 9.66, 22.33], [0.67, 10.59, 22.28], [2.88, 11.96, 21.5], [0.75, 8.42, 21.46], [4.28, 10.63, 20.27], [2.05, 9.79, 20.06], [4.34, 8.45, 19.46], [1.89, 12.01, 19.33], [3.04, 0.78, 30.65], [0.8, 1.58, 30.71], [2.98, 3.02, 30.1], [0.75, 12.86, 29.9], [4.38, 1.71, 28.64], [2.13, 0.78, 28.63], [4.41, 12.84, 27.85], [2.06, 2.95, 27.77], [3.05, 0.71, 26.55], [0.69, 1.63, 26.51], [2.97, 3.03, 25.7], [0.76, 12.92, 25.65], [4.35, 1.71, 24.42], [2.14, 0.79, 24.38], [4.41, 12.85, 23.58], [2.08, 2.96, 23.51], [3.05, 0.72, 22.3], [0.7, 1.63, 22.23], [3.07, 3.03, 21.44], [0.71, 12.93, 21.42], [4.35, 1.58, 20.11], [2.06, 0.81, 19.96], [4.06, 12.77, 19.51], [2.28, 3.07, 19.31], [3.04, 5.26, 30.65], [0.8, 6.07, 30.71], [2.98, 7.51, 30.1], [0.75, 3.89, 29.9], [4.38, 6.19, 28.64], [2.13, 5.27, 28.63], [4.41, 3.87, 27.85], [2.06, 7.44, 27.77], [3.05, 5.2, 26.55], [0.69, 6.11, 26.51], [2.97, 7.51, 25.7], [0.76, 3.95, 25.65], [4.35, 6.19, 24.42], [2.14, 5.27, 24.38], [4.45, 3.88, 23.56], [2.06, 7.43, 23.52], [3.09, 5.21, 22.29], [0.7, 6.12, 22.22], [2.98, 7.49, 21.44], [0.85, 3.97, 21.41], [4.36, 6.16, 20.08], [2.18, 5.34, 19.93], [0.01, 3.74, 19.4], [2.08, 7.62, 19.3]], "relaxed_positions_A": [[3.88, 1.11, 7.88], [0.7, 5.63, 7.89], [0.01, 3.36, 7.69], [1.62, 1.06, 7.9], [2.97, 5.67, 7.9], [3.83, 4.46, 9.79], [0.75, 2.26, 9.79], [4.58, 6.73, 9.8], [1.58, 4.48, 9.72], [3.0, 2.25, 9.72], [3.84, 1.12, 11.72], [0.74, 5.61, 11.72], [4.58, 3.36, 11.72], [1.59, 1.13, 11.7], [2.99, 5.59, 11.7], [3.83, 4.48, 13.67], [0.74, 2.24, 13.67], [4.58, 6.72, 13.65], [1.59, 4.49, 13.65], [3.0, 2.25, 13.62], [3.89, 1.08, 15.67], [0.69, 5.6, 15.65], [4.51, 3.36, 15.6], [1.63, 1.15, 15.5], [2.96, 5.64, 15.57], [3.73, 4.53, 17.58], [0.68, 2.29, 17.59], [0.66, -0.0, 17.59], [1.54, 4.37, 17.33], [2.99, 2.17, 17.42], [3.88, 7.83, 7.88], [0.7, 12.35, 7.89], [0.01, 10.09, 7.69], [1.62, 7.79, 7.9], [2.97, 12.39, 7.9], [3.83, 11.19, 9.79], [0.75, 8.99, 9.79], [4.58, 0.0, 9.8], [1.58, 11.21, 9.72], [3.0, 8.97, 9.72], [3.84, 7.85, 11.72], [0.74, 12.33, 11.72], [4.58, 10.09, 11.72], [1.59, 7.86, 11.7], [2.99, 12.32, 11.7], [3.87, 11.2, 13.68], [0.75, 8.96, 13.67], [4.58, 13.45, 13.65], [1.62, 11.2, 13.64], [2.99, 8.97, 13.65], [3.86, 7.82, 15.62], [0.81, 12.32, 15.58], [4.55, 10.1, 15.64], [1.59, 7.84, 15.55], [3.08, 12.36, 15.59], [4.02, 11.35, 17.75], [0.77, 9.01, 17.55], [0.16, 6.71, 17.71], [1.77, 11.06, 17.29], [2.99, 8.8, 17.44], [3.02, 9.75, 30.69], [0.77, 10.56, 30.75], [2.96, 12.0, 30.14], [0.73, 8.38, 29.93], [4.36, 10.68, 28.67], [2.11, 9.76, 28.67], [4.39, 8.36, 27.89], [2.04, 11.93, 27.81], [3.03, 9.69, 26.59], [0.67, 10.6, 26.55], [2.95, 12.01, 25.74], [0.74, 8.44, 25.69], [4.33, 10.68, 24.46], [2.12, 9.77, 24.41], [4.4, 8.36, 23.63], [2.01, 11.95, 23.59], [2.99, 9.68, 22.34], [0.64, 10.6, 22.3], [2.85, 11.97, 21.54], [0.74, 8.42, 21.49], [4.22, 10.65, 20.26], [2.01, 9.78, 20.06], [4.31, 8.46, 19.5], [1.86, 11.99, 19.35], [3.02, 0.78, 30.69], [0.77, 1.59, 30.75], [2.96, 3.03, 30.14], [0.73, 12.87, 29.93], [4.36, 1.71, 28.67], [2.11, 0.79, 28.67], [4.39, 12.84, 27.89], [2.04, 2.96, 27.81], [3.03, 0.72, 26.59], [0.67, 1.63, 26.55], [2.95, 3.04, 25.74], [0.74, 12.93, 25.69], [4.33, 1.71, 24.46], [2.12, 0.8, 24.41], [4.38, 12.86, 23.62], [2.07, 2.97, 23.54], [3.02, 0.73, 22.31], [0.67, 1.63, 22.25], [3.04, 3.05, 21.46], [0.68, 12.92, 21.43], [4.29, 1.59, 20.11], [1.98, 0.84, 19.94], [4.0, 12.8, 19.53], [2.26, 3.13, 19.31], [3.02, 5.27, 30.69], [0.77, 6.08, 30.75], [2.96, 7.52, 30.14], [0.73, 3.9, 29.93], [4.36, 6.2, 28.67], [2.11, 5.27, 28.67], [4.39, 3.87, 27.89], [2.04, 7.44, 27.81], [3.03, 5.2, 26.59], [0.67, 6.12, 26.55], [2.95, 7.52, 25.74], [0.74, 3.96, 25.69], [4.33, 6.2, 24.46], [2.12, 5.28, 24.41], [4.42, 3.88, 23.6], [2.05, 7.45, 23.57], [3.06, 5.24, 22.31], [0.69, 6.12, 22.25], [2.96, 7.51, 21.47], [0.82, 3.95, 21.45], [4.37, 6.18, 20.1], [2.18, 5.35, 20.02], [-0.01, 3.78, 19.43], [2.09, 7.61, 19.31]], "largest_force_eV_per_A": 0.017}, "run_times": ["structure search with the learned potential PET-MAD and D3 (132 atoms): 254 s on 16 vCPUs (AMD EPYC).", "r²SCAN+rVV10 relaxation of a slab in our DFT code, 3 runs (60 to 132 atoms): 43 to 259 s each on 16 vCPUs (AMD EPYC).", "r²SCAN+rVV10 single point of a slab in our DFT code, 3 runs (60 to 132 atoms): 62 to 351 s each on 16 vCPUs (AMD EPYC)."]}